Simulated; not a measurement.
{"formula": "PtSnS", "space_group": "Pca2_1", "property": "lattice thermal conductivity", "of": {"temperature_K": 300}, "method": {"name": "the phonons' Boltzmann equation with three-phonon, four-phonon and isotope scattering, and wave-like tunnelling between branches, on forces from r²SCAN", "program": "The DFT code, phono3py 4.13 and FourPhonon 1.3, with our own scripts for the force constants", "known_error": "In our test of r²SCAN near 300 K on 44 crystals that are bonded in three dimensions, it lay typically 13% above single crystals' measured values and 50% above polycrystals', and one in ten was off by a factor of 2."}, "notes": ["The crystal is taken as perfectly ordered, and any mixing of its elements on one kind of site, as in a solid solution, would usually lower the conductivity, and greatly if their masses differ widely.", "The conductivity is a mean over directions, for the perfect lattice as it is at 0 K, whether or not that survives to this temperature.", "The force constants were fitted to the forces in 118 randomly displaced supercells, with Born charges found by perturbation theory with r²SCAN.", "The strongest bonds set the cubic forces' share, which says little of a loosely held atom.", "The carriers' medians are weighted by the heat that each mode carries, and that of the free path needn't be the product of the other two. These medians follow whichever modes still carry the heat, so more scattering can raise them.", "Branches are counted from the lowest at each wavevector.", "The phonons' mesh has 729 wavevectors, and a listed mode's share of the heat is that of all its equivalent wavevectors together. The modes nearest Γ also stand for the longer waves that the mesh misses, so their shares, and those of the lowest frequencies, depend on the mesh.", "The grains' walls are taken to scatter every phonon. The values by axis within one grain have the bulk crystal's tunnelling.", "Wavevectors q are in the reciprocal axes of the conventional cell.", "The values leave out spin–orbit coupling."], "structure": {"cell": {"a": 6.165, "b": 6.174, "c": 6.144}, "sites": [["Pt", "4a", 0.0072, 0.2359, 0], ["Sn", "4a", 0.1163, 0.6334, 0.1131], ["S", "4a", 0.1196, 0.1277, 0.3787]], "relaxed_in": "r²SCAN", "starting_structure": "a calculated one from the Open Quantum Materials Database"}, "values": {"conductivity_W_per_m_K": 13, "conductivity_by_axis_W_per_m_K": {"a": 13, "b": 11, "c": 15}, "isotopically_pure_conductivity_W_per_m_K": 14, "conductivity_in_100_nm_grains_W_per_m_K": 6.5, "conductivity_by_axis_within_one_100_nm_grain_W_per_m_K": {"a": 6.5, "b": 5.2, "c": 7.7}, "frequency_below_which_heat_is_carried_in_100_nm_grains_cm-1": {"50%": 69, "90%": 112}, "percent_of_heat_by_the_lowest_three_branches_in_100_nm_grains": 65, "lattice_thermal_diffusivity_mm2_per_s": 6.7, "isochoric_heat_capacity_MJ_per_m3_K": 1.97, "heat_carriers": {"median_free_path_nm": 110, "median_speed_km_per_s": 2.3, "median_lifetime_ps": 42, "percent_of_heat_capacity_that_carries_half_the_heat": 1.6}, "frequency_below_which_heat_is_carried_cm-1": {"50%": 57, "90%": 98}, "percent_of_heat_by_frequency_cm-1": {"0 to 40": 28, "40 to 60": 26, "60 to 80": 25, "80 to 100": 11, "100 to 120": 5, "over 120": 4}, "percent_of_heat_by_branch": {"1": 25, "2": 26, "3": 27, "4": 5, "5": 3, "6": 2, "7 to 36": 12}, "modes_that_carry_the_most_heat": [{"branch": 3, "at": "q = (1/9, 1/9, 1/9)", "equivalent_wavevectors": 8, "frequency_cm-1": 46, "speed_km_per_s": 4.2, "lifetime_ps": 82, "percent_of_heat": 3.0}, {"branch": 3, "at": "q = (1/9, 0, 0)", "equivalent_wavevectors": 2, "frequency_cm-1": 29, "speed_km_per_s": 4.8, "lifetime_ps": 120, "percent_of_heat": 1.9}, {"branch": 3, "at": "q = (0, 0, 1/9)", "equivalent_wavevectors": 2, "frequency_cm-1": 30, "speed_km_per_s": 4.8, "lifetime_ps": 120, "percent_of_heat": 1.8}, {"branch": 3, "at": "q = (0, 1/9, 1/9)", "equivalent_wavevectors": 4, "frequency_cm-1": 39, "speed_km_per_s": 4.4, "lifetime_ps": 77, "percent_of_heat": 1.7}, {"branch": 3, "at": "q = (0, 1/9, 0)", "equivalent_wavevectors": 2, "frequency_cm-1": 30, "speed_km_per_s": 4.9, "lifetime_ps": 100, "percent_of_heat": 1.7}, {"branch": 3, "at": "q = (1/9, 1/9, 0)", "equivalent_wavevectors": 4, "frequency_cm-1": 39, "speed_km_per_s": 4.4, "lifetime_ps": 63, "percent_of_heat": 1.4}, {"branch": 3, "at": "q = (1/9, 0, 1/9)", "equivalent_wavevectors": 4, "frequency_cm-1": 39, "speed_km_per_s": 4.3, "lifetime_ps": 61, "percent_of_heat": 1.4}, {"branch": 1, "at": "q = (1/9, 1/9, 1/9)", "equivalent_wavevectors": 8, "frequency_cm-1": 28, "speed_km_per_s": 2.6, "lifetime_ps": 70, "percent_of_heat": 1.0}], "heat_capacity_weighted_anharmonic_linewidth_percent_of_frequency": 0.33, "cubic_forces_at_classical_thermal_displacements_percent_of_harmonic": 14, "four_phonon_percent_of_heat_carrying_phonons_scattering": 5, "tunnelling_percent_of_conductivity": 0}, "ground_state": {"method": "r²SCAN", "program": "dft", "energy_above_hull_meV_per_atom": 0, "magnetic_order": "none"}, "notes_on_the_results": {"notes": ["The conductivity would be 6% higher without four-phonon scattering, and 2% lower in the relaxation-time approximation.", "Our own correction for the longest sound waves, which phono3py's mesh samples poorly, gives 9% of the conductivity.", "By the fitted force constants, the lowest optical mode at Γ is 87 cm⁻¹, moving the atoms mostly along c, with 58% of its kinetic energy on Pt and 39% on Sn; and the lowest mode of the waves that double the cell, at q = (0, 1/2, 0), is 53 cm⁻¹, moving the atoms mostly along a, with 52% of its kinetic energy on Pt and 45% on Sn.", "A separate calculation of its harmonic spectrum, by frozen waves, found no imaginary mode at its own wavevectors.", "The remaining notes are on the crystal's structure and ground state.", "At its size, the gap in r²SCAN is typically 20 to 40% too narrow, by our tests, and can be under half the real one."]}, "run_times": {"this_property": ["Drawing of randomly displaced supercells: 1 s on 4 vCPUs (Intel Xeon).", "r²SCAN single point, 104 runs: from 10 s (48 atoms, 6 k-points) to 48 s (60 atoms, 18 k-points) on 16 vCPUs (AMD EPYC), summing to 30 min.", "r²SCAN single point, 18 runs (36 atoms): from 25 s to 38 s (both of those: 2×2×2 k-mesh) on 4 vCPUs (AMD EPYC), summing to 10 min.", "r²SCAN DFPT permittivity and Born charges with their ground state (12 atoms, 96 k-points, 8×8×8 k-mesh for the density and further k-points of its own for the field's response): 3.1 min on 16 vCPUs (AMD EPYC).", "phono3py and FourPhonon, phonon Boltzmann transport with three-phonon scattering and randomly sampled four-phonon processes, after a fit of force constants to given forces (12 atoms, 729 three-phonon q-points): 3.7 min on 16 vCPUs (Intel Xeon).", "Together these used 10 vCPU-hours."]}}